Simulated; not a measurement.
{"material": "rutile TiO₂ with 2 Hf for Ti in 8 formula units, with its cations in a quasi-random order, stress-free", "wanted": "its energy against competing phases", "series": ["rutile TiO₂ with 2 M for Ti in 8 formula units, with its cations in a quasi-random order, stress-free: M changes", "rutile TiO₂ with n times 1 Hf for Ti, with its cations in a quasi-random order, stress-free: the share changes"], "method": "Plane-wave PAW DFT in VASP 6.6.1 (a patched build, r10), at 0 K and without spin, in a neutral periodic cell, Ti₆Hf₂O₁₆. It has a cutoff of 600 eV, mostly the GW potentials, a correction for Pulay stress, and 16 k-points, moved a quarter of a step off Γ. Its cations' order is the one in that cell whose pair correlations are nearest to a random alloy's. The learned potential PET-MAD searched for distortions from 34 shaken starts, and PBEsol relaxed its lowest minimum. As the cell repeats, its added Hf atoms form endless rows of sites under 4.7 Å apart. Each functional relaxed the atoms and the lattice itself, and went on downhill wherever a vibration at Γ was unstable, alone or with a strain, whose stiffness was taken from the learned potential. So only distortions with this cell's period were tried. Each other phase has its own search and relaxations, in a cell and on a k-mesh of its own. The α-PbO₂-type, brookite and baddeleyite-type cells had no test of their vibrations in DFT. HSE06's energies are for the r²SCAN+rVV10 structures, as PBEsol's on a fine k-mesh plus the hybrid's change from it on a coarse one.", "definitions": "A formula unit is that of the undoped host, TiO₂, with its share of any added or missing atoms. Energies have no zero-point or thermal part, and no surfaces. A cell's framework is the bonds of the cations on Ti's sites, up to 1.3 times each one's mean length. The cell counts as its phase while it keeps most of the ideal framework's bonds, gains few others, and keeps roughly its shape, so it may be tilted, distorted, or rebuilt around a dopant. Coordinations are Hoppe's effective ones.", "known_errors": ["Against measurements, where the first method is judged by marks that were set beforehand.", "The enthalpy from undoped rutile to anatase, brookite and α-PbO₂-type TiO₂, in r²SCAN+rVV10, PBEsol, the LDA and HSE06: 3 changes are off by 169%, 287%, 240% and 305% of their mean size (mark 50%); the sign is right in 0, 0, 0 and 0 of 3 (mark 100%). That misses.", "Every method here puts undoped anatase, brookite and α-PbO₂-type TiO₂ below rutile, though all three are measured to lie above it.", "In four cases, finer k-meshes moved these energies by up to 1.5 meV per formula unit (6% of that difference), and HSE06's by up to 4 meV (1% of that one).", "A doped cell is one arrangement, and not an average over them. So the arrangement, and the cell's shape, can decide the sign of a change, and of a trend with the share.", "The learned potential slightly favours polar forms. Of the first 135 cells that were searched again from another seed, two ended lower, by 1 and 4 meV per formula unit. "], "the anatase phase's energy over the rutile one's, in meV per formula unit": {"r²SCAN+rVV10": -2.6, "PBEsol": -64.5, "LDA": -38.2, "HSE06": -92.0, "methods_agree_on_the_sign": "yes"}, "the α-PbO₂-type phase's energy over the rutile one's, in meV per formula unit": {"r²SCAN+rVV10": -53.3, "PBEsol": -46.2, "LDA": -56.3, "HSE06": -32.2, "methods_agree_on_the_sign": "yes"}, "the brookite phase's energy over the rutile one's, in meV per formula unit": {"r²SCAN+rVV10": -21.4, "PBEsol": -47.1, "LDA": -38.9, "HSE06": -48.5, "methods_agree_on_the_sign": "yes"}, "the baddeleyite-type phase's energy over the rutile one's, in meV per formula unit": {"r²SCAN+rVV10": 12.1, "PBEsol": -18.6, "LDA": -77.0, "HSE06": 85.5, "methods_agree_on_the_sign": "no"}, "changes": {"from": "rutile TiO₂, stress-free", "the anatase phase's energy over the rutile one's, in meV per formula unit": {"r²SCAN+rVV10": 1.7, "PBEsol": -1.7, "LDA": -3.6, "HSE06": -0.7, "methods_agree_on_the_sign": "no"}, "the α-PbO₂-type phase's energy over the rutile one's, in meV per formula unit": {"r²SCAN+rVV10": -26.7, "PBEsol": -23.8, "LDA": -27.8, "HSE06": -26.0, "methods_agree_on_the_sign": "yes"}, "the brookite phase's energy over the rutile one's, in meV per formula unit": {"r²SCAN+rVV10": -5.7, "PBEsol": -5.8, "LDA": -7.5, "HSE06": -7.7, "methods_agree_on_the_sign": "yes"}, "the baddeleyite-type phase's energy over the rutile one's, in meV per formula unit": {"r²SCAN+rVV10": -42.8, "PBEsol": -32.5, "LDA": -34.3, "HSE06": -40.8, "methods_agree_on_the_sign": "yes"}}, "each_phase_in_r²SCAN+rVV10": {"rutile": {"space_group": "P1", "a_b_c_A": [4.656, 4.653, 3.019], "volume_per_formula_unit_A3": 32.69, "mean_bond_A_and_coordination": {"Ti": [1.957, 5.8], "Hf": [2.061, 6.0]}, "framework's_bonds": {"ideal": 48, "lost": 0, "new": 0}, "largest_shift_from_an_ideal_site_A": 0.13, "HSE06_gap_eV": 3.73}, "anatase": {"space_group": "C2/m", "a_b_c_A": [3.822, 3.827, 9.818], "volume_per_formula_unit_A3": 35.9, "mean_bond_A_and_coordination": {"Ti": [1.952, 5.9], "Hf": [2.053, 6.0]}, "framework's_bonds": {"ideal": 48, "lost": 0, "new": 0}, "largest_shift_from_an_ideal_site_A": 0.14, "HSE06_gap_eV": 3.71}, "α-PbO₂-type": {"space_group": "Pc", "a_b_c_A": [4.65, 5.555, 4.947], "volume_per_formula_unit_A3": 31.94, "mean_bond_A_and_coordination": {"Ti": [1.939, 5.4], "Hf": [2.063, 5.9]}, "framework's_bonds": {"ideal": 48, "lost": 0, "new": 0}, "largest_shift_from_an_ideal_site_A": 0.16, "HSE06_gap_eV": 4.49}, "brookite": {"space_group": "Pc", "a_b_c_A": [9.343, 5.523, 5.22], "volume_per_formula_unit_A3": 33.67, "mean_bond_A_and_coordination": {"Hf": [2.061, 5.9], "Ti": [1.945, 5.6]}, "framework's_bonds": {"ideal": 48, "lost": 0, "new": 0}, "largest_shift_from_an_ideal_site_A": 0.14, "HSE06_gap_eV": 4.21}, "baddeleyite-type": {"space_group": "P1", "a_b_c_A": [4.868, 4.948, 5.086], "volume_per_formula_unit_A3": 30.21, "mean_bond_A_and_coordination": {"Ti": [2.002, 6.4], "Hf": [2.092, 6.8]}, "framework's_bonds": {"ideal": 56, "lost": 0, "new": 0}, "largest_shift_from_an_ideal_site_A": 0.11, "HSE06_gap_eV": 4.02}}, "run_times": ["a search with the learned potential PET-MAD, 5 runs (24 atoms): 59 to 115 s each on 16 vCPUs (AMD EPYC).", "PBEsol relaxation in VASP, 10 runs (24 atoms): 90 to 446 s each on 16 vCPUs (AMD EPYC).", "PBEsol forces on displaced atoms in VASP, 15 runs (24 atoms): 689 to 2,352 s each on 16 vCPUs (AMD EPYC, Intel Xeon).", "r²SCAN+rVV10 relaxation in VASP, 5 runs (24 atoms): 306 to 1,372 s each on 16 vCPUs (AMD EPYC, Intel Xeon).", "PBEsol permittivity and Born charges by perturbation theory in VASP, 3 runs (24 atoms): 819 to 1,006 s each on 16 vCPUs (AMD EPYC).", "r²SCAN+rVV10 forces on displaced atoms in VASP, 9 runs (24 atoms): 721 to 1,498 s each on 16 vCPUs (AMD EPYC, Intel Xeon).", "r²SCAN+rVV10 relaxation under constant forces in VASP, 2 runs (24 atoms): 1,411 to 1,835 s each on 16 vCPUs (AMD EPYC).", "r²SCAN+rVV10 levels on a fine mesh in VASP (24 atoms): 473 s on 16 vCPUs (Intel Xeon).", "PBEsol relaxation under constant forces in VASP, 2 runs (24 atoms): 235 to 395 s each on 16 vCPUs (AMD EPYC, Intel Xeon).", "PBEsol levels on a fine mesh in VASP, 6 runs (24 atoms): 175 to 1,107 s each on 16 vCPUs (AMD EPYC, Intel Xeon).", "LDA relaxation in VASP, 5 runs (24 atoms): 79 to 800 s each on 16 vCPUs (AMD EPYC).", "LDA forces on displaced atoms in VASP, 5 runs (24 atoms): 426 to 968 s each on 16 vCPUs (AMD EPYC, Intel Xeon).", "LDA permittivity and Born charges by perturbation theory in VASP (24 atoms): 1,139 s on 16 vCPUs (AMD EPYC).", "LDA relaxation under constant forces in VASP, 2 runs (24 atoms): 515 to 533 s each on 16 vCPUs (AMD EPYC).", "LDA levels on a fine mesh in VASP (24 atoms): 293 s on 16 vCPUs (AMD EPYC).", "HSE06 single point in VASP, 5 runs (24 atoms): 621 to 1,034 s each on 32 vCPUs (AMD EPYC, Intel Xeon).", "dielectric-dependent hybrid single point in VASP (24 atoms): 1,004 s on 32 vCPUs (AMD EPYC)."]}